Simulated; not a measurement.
{"material": "amorphous Zn₇₀Sn₃₀ oxide", "family": "amorphous oxide semiconductors", "design": {"base": "Zn", "second": "Sn", "second_percent": 30, "third": null, "third_percent": 0, "fourth": null, "fourth_percent": 0}, "nominal_atomic_percent": {"O": 56.52, "Sn": 13.04, "Zn": 30.43}, "method": "The learned potential PET-MAD-S 1.6 cooled 6 melts of about 100 atoms (starting temperature 3100 to 3500 K) at 68 to 670 K/ps, with its pressure corrected to DFT's, to 45% of their starting temperature, and then to 300 K in a few ps. r²SCAN+rVV10 then relaxed each glass's atoms and volume at 0 K. Springs kept the hot anions from pairing. So fast a quench leaves more disorder than a real glass has, and the composition may really crystallise or unmix. VASP then calculated the cells in r²SCAN+rVV10 at one k-point, without spin. A cell counts as relaxed if no force is over 0.15 eV/Å. A learned potential proposes how the ions follow a strain or a field, and directions in which it slides are pinned. That can leave one cell's modulus a fifth too high. The moduli are Voigt's averages, an upper bound. Neighbours are counted within 1.32 times the cation's usual distance to its three nearest anions, and their means are over the cations. The mean bond length averages each kind of bond's median. The formation energy is from the elements' crystals and molecules, whose runs had their own cutoff and k-meshes, with no correction. The electrons' responses are plain r²SCAN's. ε∞ is from our DFT code, by perturbation theory on a 3×3×3 mesh, with the cells as VASP had relaxed them. The ions' part of κ is VASP's, with Born charges from a finite field at one k-point. The spectrum is VASP's, of independent electrons on a 3×3×3 mesh, with the empty bands raised by HSE06's shift. Tauc's line is fitted where α is 30,000 to 200,000 per cm, and no gap is given where it ends well below the cells' lowest transitions. The index is at 633 nm, from our DFT code's ε∞, with that spectrum's dispersion.", "check_against_measurements": {"summary": "Against measurements on dense films and bulk glasses of oxides and oxynitrides, this method's mean error, and its root-mean-square error in a change, were: density 1% low and 5% (45 cases); Young's modulus 18% low and 21% (29 cases); index 1% high and 3% (34 cases); dielectric constant κ 3% low and 37% (76 cases); Tauc gap 13% low and 23% (31 cases, and 1 with no value). Over amorphous materials of all sorts, they were 1% high and 2% for 50 bond lengths, and 1% high and 13% for 53 coordination numbers. No formation energy or thermal conductivity was compared. Those cases had ε∞ from VASP's finite field at one k-point, so the index and κ with our DFT code's ε∞ haven't been compared with measurements.", "properties": {"density": {"bar": "met", "least_change_taken_as_resolved": "12%"}, "Young's modulus": {"bar": "missed, with an error in a change of 21% (23% among films), against a bar of 11% and 64% for predicting no change", "least_change_taken_as_resolved": "26%"}, "refractive index": {"bar": "missed, with an error in a change of 4.1% among films, against a bar of 3.5% and 19% for predicting no change", "least_change_taken_as_resolved": "7%"}, "dielectric constant κ": {"bar": "missed, with an error in a change of 37% (45% among films), against a bar of 15% and 90% for predicting no change", "least_change_taken_as_resolved": "57%"}, "mean bond length": {"bar": "missed, with an error in a change of 2.7% among films, against a bar of 2% and 22% for predicting no change", "least_change_taken_as_resolved": "4%"}, "mean coordination number": {"bar": "missed, with an error in a change of 13% (15% among films), against a bar of 10% and 69% for predicting no change", "least_change_taken_as_resolved": "17%"}}}, "density_g_per_cm3": {"mean": 6.049, "standard_error": 0.033, "cells": 6}, "youngs_modulus_gpa": {"mean": 108.366, "standard_error": 3.093, "cells": 6}, "refractive_index": {"mean": 2.146, "standard_error": 0.012, "cells": 4}, "static_dielectric_constant": {"mean": 14.326, "standard_error": 0.45, "cells": 4}, "mean_coordination": {"mean": 4.758, "standard_error": 0.033, "cells": 6}, "mean_bond_length_angstrom": {"mean": 2.022, "standard_error": 0.002, "cells": 6}, "formation_energy_ev_per_atom": {"mean": -1.641, "standard_error": 0.01, "cells": 6}, "reuss_lower_bound_on_youngs_modulus_gpa": 99.95, "neighbours": {"O": {"Sn": {"number": 1.343, "median_distance_angstrom": 2.072}, "Zn": {"number": 2.317, "median_distance_angstrom": 1.993}}, "Sn": {"O": {"number": 5.821, "median_distance_angstrom": 2.072}}, "Zn": {"O": {"number": 4.302, "median_distance_angstrom": 1.993}}}, "notes_on_the_results": {"remarks": ["1 of the 6 melts showed Bragg peaks at first, and ended amorphous only when cooled again, faster.", "HSE06's highest filled and lowest empty levels at Γ, which may be a defect's, lie 2.50, 2.44, 2.13, 2.18 eV apart in the cells. It puts the six levels on each side of the gap 1.22 eV further apart, on average, than r²SCAN does.", "No Tauc gap is given, since the fitted line ends below the cells' lowest transitions.", "The cells' own indices are 2.125, 2.129, 2.175, 2.154, and those cells' mean density is 6.034 g/cm³."]}, "run_times": ["r²SCAN response to a field in our DFT code, 4 runs (99 to 101 atoms): 29 to 32 s each on one H100."]}